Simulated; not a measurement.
{"formula": "YH3", "space_group": "P-3c1", "property": "infrared spectrum", "method": {"name": "r²SCAN, from the harmonic vibrations at Γ and the Born charges", "program": "dft", "known_error": "In our tests of r²SCAN on 200 measured infrared and Raman lines of 41 crystals, half of the frequencies were within 1.6% and nine in ten within 7%, soft ones worst, but no intensity was compared with a measurement."}, "notes": ["By symmetry, the optical modes are 5A1g + 12Eg, seen in Raman spectra alone; 6A2u + 11Eu, seen in infrared spectra alone; and 5A1u + 7A2g, seen in neither.", "Only a few kinds of bond are examined in naming a mode's motion, so it may also stretch others.", "The lines are at their harmonic, transverse frequencies, and a negative one is imaginary. Stability away from Γ wasn't calculated. Intensities are areas, averaged over directions and for a mole of the formula as it's written. A relative one has the largest as 100, and is null where symmetry forbids the line. Brackets give the direction of the field that is absorbed. Only the main shares of the kinetic energy are given."], "caution": "Some of these results are doubtful; see the notes after them.", "values": {"infrared_active_lines": 17, "strongest_line_cm-1": null}, "structure": {"cell": {"a": 6.333, "c": 6.608}, "sites": [["Y", "6f", 0.3374, 0, 0.25], ["H", "2a", 0, 0, 0.25], ["H", "4d", "1/3", "2/3", 0.1887], ["H", "12g", 0.0315, 0.3526, 0.9091]], "relaxed_in": "r²SCAN", "starting_structure": "a measured one, of the deuterated compound, from the Crystallography Open Database"}, "ground_state": {"method": "r²SCAN", "program": "dft", "energy_above_hull_meV_per_atom": 0, "magnetic_order": "none"}, "notes_on_the_results": {"notes": ["In r²SCAN the gap is only 0.07 eV, under our limit of 0.1 eV, below which the response to a field may not be converged. So the spectrum's numbers are only as calculated, and the instability is unsure too. None but the number of lines counts as a value.", "The Born charges, as means over directions and each element's atoms, are 3.34 for Y and −1.11 for H. A line's dipole needn't follow from the mean Born charges, since their principal values run from −1.32 to −0.49 for H.", "An imaginary frequency means that in r²SCAN the crystal would distort along that vibration. Moving the atoms along the vibration at 401i cm⁻¹ would lower the space group to P321.", "The highest longitudinal wave lies at 1407 cm⁻¹.", "The remaining notes are on the crystal's structure and ground state.", "In r²SCAN, a gap as narrow as this crystal's is often half the real one, or less."]}, "run_times": {"this_property": ["r²SCAN DFPT Γ-point phonons, permittivity and Born charges with their ground state (24 atoms, 180 k-points, 7×7×7 k-mesh for the density and further k-points of its own for the field's response): 2.5 min on 16 vCPUs (Intel Xeon)."]}}